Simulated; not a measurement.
{"formula": "La3IrAu", "space_group": "Pnma", "property": "electric field gradients and quadrupole couplings", "method": {"name": "r²SCAN", "program": "dft", "known_error": "These runs use's own PAW data, which differ from the ground state's."}, "notes": ["The gradients are for atoms at rest. Vzz is the tensor's principal value of largest size. A coupling is the size of eQVzz/h, for the isotope's tabulated quadrupole moment Q (Stone, IAEA, INDC(NDS)-0833, 2021). A site's number counts its element's sites in the structure's order.", "Spin–orbit coupling is left out, which can move the gradients at and beside Ir and Au. In our tests it moved some heavy elements' by next to nothing, and Bi's in Bi₂Se₃ by over half.", "At La1, La2, La3 and Ir, a coarser mesh of k-points may change the gradient by up to a quarter, or by 0.04 × 10²¹ V/m² where it is small."], "values": {"sites": {"La1": {"Vzz_1e21_V_per_m2": -3.4, "asymmetry": 0.08, "isotope": "139La", "quadrupole_coupling_size_MHz": 16.9, "highest_NQR_line_MHz": 3.63}, "La2": {"Vzz_1e21_V_per_m2": 8.24, "asymmetry": 0.39, "isotope": "139La", "quadrupole_coupling_size_MHz": 41.0, "highest_NQR_line_MHz": 8.66}, "La3": {"Vzz_1e21_V_per_m2": 9.06, "asymmetry": 0.24, "isotope": "139La", "quadrupole_coupling_size_MHz": 45.1, "highest_NQR_line_MHz": 9.61}, "Ir": {"Vzz_1e21_V_per_m2": -14.9, "asymmetry": 0.09, "isotope": "191Ir", "quadrupole_coupling_size_MHz": 294, "highest_NQR_line_MHz": 147}, "Au": {"Vzz_1e21_V_per_m2": -20.6, "asymmetry": 0.59, "Vzz_axis": "at 78° to its shortest bond (to La)", "isotope": "197Au", "quadrupole_coupling_size_MHz": 273, "highest_NQR_line_MHz": 144}}}, "structure": {"cell": {"a": 9.039, "b": 4.274, "c": 15.368}, "sites": [["La", "4c", 0.0134, 0.25, 0.1048], ["La", "4c", 0.1699, 0.25, 0.7053], ["La", "4c", 0.354, 0.25, 0.9531], ["Ir", "4c", 0.2943, 0.25, 0.5418], ["Au", "4c", 0.1206, 0.25, 0.3013]], "relaxed_in": "r²SCAN", "starting_structure": "a guess, made by putting other elements into another crystal's structure, and relaxing or resizing it with learned potentials"}, "ground_state": {"method": "r²SCAN", "program": "dft", "energy_above_hull_meV_per_atom": 8, "magnetic_order": "none"}, "notes_on_the_results": {"notes": ["By Löwdin's projections in the DFT code, Au's d orbitals hold 9.60 electrons, and dxy + dx²−y² − (dxz + dyz)/2 − dz² is −0.01, with z along the axis of Vzz. These counts move charge from anions to cations, so they compare only between sites with like neighbours, and to about 0.03 electron. A positive imbalance makes Vzz more positive, but uneven p orbitals, which aren't counted, often outweigh it.", "The gradient at Au is less sure than the known error says. Those of linear gold(I) were 11 to 38% too small, and those of square-planar gold(III) up to 1.9 mm/s off, most of all where the measured one is near zero.", "The gradient at Ir is less sure than the known error says."]}, "run_times": {"this_property": ["r²SCAN single point with electric field gradients (20 atoms, 300 k-points): 3.6 min on 4 vCPUs (Intel Xeon).", "r²SCAN single point with electric field gradients on a coarser k-mesh as a check (20 atoms, 144 k-points): 81 s on 4 vCPUs (Intel Xeon).", "r²SCAN single point (20 atoms, 144 k-points): 55 s on 16 vCPUs (Intel Xeon).", "Together these used 34 vCPU-minutes."]}}